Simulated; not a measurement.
{"material": "bilayer PdSeO₃", "family": "bilayers of layered halides, oxides and other crystals", "design": {"layer": "PdSeO3"}, "joint": "bilayer PdSeO₃", "method": "Two layers in vacuum, at 0 K, with their atoms and lattice relaxed in r²SCAN+rVV10 (PAW, 500 eV, and 700 eV for the lattice). They are also pressed up to 1.2 Å closer and relaxed again, and the lower minimum is kept. Stiffnesses are those between the layers' centres of mass, with each plane of atoms free to move as a whole, and that for shear is the mean of two directions. The parted layers keep the joint's lattice. Where a crystal has two unlike gaps that alternate, only one is calculated. Band gaps are found on a k-mesh, where any spin–orbit shift is r²SCAN's, and any shift to HSE06 is interpolated from a mesh that may be coarser. Energies and forces have no spin–orbit coupling or dipole correction. No other stacking, magnetic order or charge-density wave is sought.", "check_against_measurements": {"summary": "The gap was compared with those of 43 bulk crystals (Crystallography Open Database), 36 of them with halogens outermost. On the 40 that gave a value it was 0.02 Å too wide on average, and 0.11 Å off in a change between two of them, against 1.0 Å for predicting none. Only three had gaps under 2 Å, which came out about 0.16 Å too narrow, and without them the error is 0.09 Å against 0.46. All but one had at most 8 atoms in a layer's cell, as only half of the list does. The comparison leaves out hydroxides, which are unchecked, and five layers with pnictogens outermost that had been compared earlier, one of which was 1.1 Å wider than its bulk crystal. The stiffnesses were compared with 13 crystals' each, nearly all from a bulk crystal's elastic constants or vibrations, which needn't be a bilayer's. A change in the shear stiffness was off by a factor of 2.3, against 2.7 for predicting none, and one in the normal stiffness by a factor of 2.6, which is no better than predicting none. Without that same pnictogen the factors are 1.5 and 1.9. The work of separation is unchecked.", "properties": {"gap between the layers": {"bar": "met", "least_change_taken_as_resolved": "0.35 Å"}}, "failed": {"normal stiffness": "an error in a change of 0.96 in the logarithm, against a bar of 0.25 and 0.88 for predicting no change"}}, "start": "The layers began as they lie in a measured crystal, of space group 11 (the Crystallography Open Database's entry 4333283; Ling and Albrecht-Schmitt, Inorganic Chemistry, 2007). Their gap began at 2.10 Å. Once relaxed, they were pressed 1.2 Å closer and relaxed again, which led to the same energy, within 0.002 J/m².", "spins": "The calculation has no spin polarisation, since parallel spins didn't lower the energy of one layer, as it began, by over 5 meV a cell.", "k_mesh": [14, 9], "values": {"normal_stiffness_GPa_per_nm": 93.3, "breathing_mode_per_cm": 42.0, "breathing_mode_share_of_rigid_motion": 0.93, "shear_stiffness_GPa_per_nm": 40.4, "shear_modes_per_cm": [15.5, 33.1], "gap_between_outermost_nuclei_angstrom": 2.088, "nearest_atoms": "O–O", "nearest_distance_angstrom": 2.9, "work_of_separation_J_per_m2": 0.404, "rigid_pull_angstrom_and_J_per_m2": [[-0.36, 0.1048], [-0.18, 0.0214], [0.0, 0.0], [0.18, 0.0143], [0.36, 0.0471], [0.54, 0.0876], [0.72, 0.1294], [0.9, 0.169], [1.08, 0.2047]], "one_layer_as_it_lies_in_the_joint": {"method": "HSE06 plus r²SCAN's spin–orbit shift", "band_gap_eV": 2.94}, "bilayer": {"method": "HSE06 plus r²SCAN's spin–orbit shift", "band_gap_eV": 2.9}}, "structure_before_relaxing": {"lattice_angstrom": [[3.888, 0.0, 0.0], [0.0, 6.417, 0.0], [0.0, 0.0, 25.92]], "symbols": ["Pd", "O", "Pd", "Se", "O", "Se", "O", "O", "O", "O", "Pd", "O", "Pd", "Se", "O", "Se", "O", "O", "O", "O"], "positions_angstrom": [[0.0, 0.0, 9.927], [2.926, 0.261, 11.67], [0.0, 3.208, 9.927], [1.93, 1.604, 11.908], [1.173, 1.604, 10.292], [1.958, 4.813, 7.945], [0.962, 6.156, 8.184], [2.715, 4.813, 9.561], [2.926, 2.947, 11.67], [0.962, 3.47, 8.184], [0.682, 0.0, 15.993], [3.607, 0.261, 17.736], [0.682, 3.208, 15.993], [2.612, 1.604, 17.975], [1.855, 1.604, 16.359], [2.639, 4.813, 14.012], [1.644, 6.156, 14.25], [3.396, 4.813, 15.628], [3.607, 2.947, 17.736], [1.644, 3.47, 14.25]], "layer": [0, 0, 0, 0, 0, 0, 0, 0, 0, 0, 1, 1, 1, 1, 1, 1, 1, 1, 1, 1]}, "structure": {"lattice_angstrom": [[3.8835, 0.0, 0.0], [0.0, 6.3503, 0.0], [0.0, 0.0, 25.92]], "symbols": ["Pd", "O", "Pd", "Se", "O", "Se", "O", "O", "O", "O", "Pd", "O", "Pd", "Se", "O", "Se", "O", "O", "O", "O"], "positions_angstrom": [[-0.044, 0.006, 9.899], [2.892, 0.245, 11.666], [-0.044, 3.17, 9.899], [1.892, 1.588, 11.916], [1.139, 1.588, 10.271], [1.882, 4.763, 7.905], [0.903, 6.114, 8.131], [2.665, 4.763, 9.527], [2.892, 2.931, 11.666], [0.903, 3.411, 8.131], [0.725, -0.006, 16.021], [3.661, 0.236, 17.789], [0.725, 3.181, 16.021], [2.682, 1.588, 18.015], [1.9, 1.588, 16.393], [2.673, 4.763, 14.004], [1.672, 6.106, 14.254], [3.426, 4.763, 15.649], [3.661, 2.939, 17.789], [1.672, 3.42, 14.254]], "layer": [0, 0, 0, 0, 0, 0, 0, 0, 0, 0, 1, 1, 1, 1, 1, 1, 1, 1, 1, 1]}, "run_times": ["r²SCAN+rVV10 single points, 2 runs (10 atoms): 10 to 35 s each on 16 vCPUs (AMD EPYC, Intel Xeon).", "r²SCAN+rVV10 relaxation of the lattice in the DFT code, 2 runs (20 atoms): 325 to 519 s each on 16 vCPUs (AMD EPYC).", "r²SCAN+rVV10 relaxation, 3 runs (10 to 20 atoms): 15 to 112 s each on 16 vCPUs (AMD EPYC).", "r²SCAN+rVV10 single points, 13 runs (20 atoms): 47 to 888 s each on 16 vCPUs (AMD EPYC, Intel Xeon).", "r²SCAN+rVV10 band edges, 4 runs (10 to 20 atoms): 8 to 32 s each on 16 vCPUs (AMD EPYC).", "r²SCAN spin–orbit band edges (10 atoms): 82 s on 16 vCPUs (AMD EPYC).", "HSE06 band edges, 2 runs (10 to 20 atoms): 115 to 561 s each on 16 vCPUs (AMD EPYC, Intel Xeon).", "r²SCAN spin–orbit band edges (20 atoms): 81 s on 60 vCPUs (AMD EPYC)."]}